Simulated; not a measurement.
{"formula": "Zr3Ta3N", "space_group": "Fd-3m", "property": "Bader charges", "method": {"name": "r²SCAN, with Bader's analysis of the density", "program": "our DFT code", "known_error": "In our tests on over 100 crystals, our DFT code's and VASP's mean charges of an element differed by 0.01 e in the median, and by about 0.3 e at most, in perchlorates, where our DFT code's match a calculation with all the electrons."}, "notes": ["A Bader charge is not an oxidation state: in a salt it's usually smaller, and in an alloy it also counts how the atoms share the space.", "Our own script averages the atoms' charges, and gives any maximum of the density on a bond between two like atoms of a non-metal or metalloid to those atoms.", "Electrons between the atoms, as in an electride, count as an atom's unless the density has a maximum there.", "The values leave out spin–orbit coupling."], "values": {"mean_charges_e": {"Zr": 1.27, "Ta": -0.64, "N": -1.89}, "mean_basin_volumes_Å3": {"Zr": 15.8, "Ta": 21.7, "N": 13.3}}, "structure": {"origin_choice": 2, "cell": {"a": 12.623}, "sites": [["Zr", "48f", 0.4407, 0.125, 0.125], ["Ta", "16c", 0, 0, 0], ["Ta", "32e", 0.2081, 0.2081, 0.2081], ["N", "16d", 0.5, 0.5, 0.5]], "relaxed_in": "r²SCAN", "starting_structure": "a calculated one from the Alexandria database"}, "ground_state": {"method": "r²SCAN", "program": "our DFT code", "energy_above_hull_meV_per_atom": 85, "magnetic_order": "none"}, "run_times": {"this_property": ["Our DFT code, r²SCAN single point with Bader charges (28 atoms, 6×6×6 k-mesh): 43 s on 16 vCPUs (Intel Xeon)."]}}